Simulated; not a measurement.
{"formula": "Hf5AlSn2", "space_group": "I4/mcm", "property": "Mössbauer parameters", "of": {"nucleus": "119Sn"}, "method": {"name": "r²SCAN", "program": "dft", "known_error": "In our tests its isomer shifts missed 27 measured ones by 0.12 mm/s on average, and its splittings were typically a quarter off, and too large for tin(II)."}, "notes": ["The parameters are for atoms at rest. Velocities are for the γ ray of 23.87 keV. The splitting has the sign of eQVzz, for the excited level's tabulated quadrupole moment Q of −132 mb (Stone, IAEA, INDC(NDS)-0833, 2021).", "The isomer shift is against CaSnO₃ or SnO₂, from the density at the nucleus by a straight line that is fitted to the measured shifts of 27 sites. How well it ranks similar crystals hasn't been tested.", "Spin–orbit coupling is left out, which can move the gradients at and beside Hf and Sn. In our tests it moved some heavy elements' by next to nothing, and Bi's in Bi₂Se₃ by over half.", "Where the asymmetry is near 1, the signs and Vzz's axis say little."], "structure": {"cell": {"a": 11.034, "c": 5.516}, "sites": [["Hf", "4b", 0, 0.5, 0.25], ["Hf", "16k", 0.0759, 0.2158, 0], ["Al", "4a", 0, 0, 0.25], ["Sn", "8h", 0.1647, 0.6647, 0]], "relaxed_in": "r²SCAN", "starting_structure": "a calculated one from the Materials Cloud three-dimensional crystals database, as copied in the data set Massive Atomic Diversity"}, "values": {"sites": {"Sn": {"isomer_shift_mm_per_s": 1.59, "quadrupole_splitting_mm_per_s": -1.15, "Vzz_1e21_V_per_m2": 12.2, "asymmetry": 0.92, "Vzz_axis": "along c"}}}, "ground_state": {"method": "r²SCAN", "program": "dft", "energy_above_hull_meV_per_atom": 0, "magnetic_order": "none"}, "notes_on_the_results": {"notes": ["By Löwdin's projections, Sn's valence shell holds 1.26 s and 3.15 p electrons, of which the p orbital along the axis of Vzz holds 1.00 electrons, and the two across it 1.08 each on average. These counts move charge from anions to cations, so they compare only between sites with like neighbours, and to about 0.03 electron. In our tests an imbalance of under 0.2 electron followed the gradient poorly. In a few test crystals an s electron was worth about +3.6 mm/s of shift, and a p electron −0.4."]}, "run_times": {"this_property": ["r²SCAN single point with electric field gradients, 2 runs (16 atoms): 16 s (320 k-points) and 23 s (648 k-points) on 16 vCPUs (AMD EPYC).", "r²SCAN single point (16 atoms, 320 k-points): 22 s on 16 vCPUs (AMD EPYC).", "Together these used 16 vCPU-minutes."]}}